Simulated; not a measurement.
{"formula": "CuC10N2H6I4Cl2", "space_group": "P-1", "property": "band gap", "method": {"name": "HSE06, without phonons or spin–orbit coupling, but for the values that name the coupling", "program": "dft", "known_error": "In our tests on 44 magnetic insulators of 3d metals, HSE06 missed the measured gap, mostly an edge of absorption, by 0.7 eV on average, and was usually too wide."}, "notes": ["The least direct gap is taken within one spin.", "HSE06's band edges were sought on its k-mesh, at points where the ground state's bands lie at or near their edges, and where its own levels pointed to a narrower gap. So a place that symmetry doesn't fix is usually taken from those bands, and is only rough.", "Excitations within a partly filled d shell can absorb light far below this gap.", "That is with the moments along c, and is only an estimate, since a magnet's band edges may be other states in the two methods.", "Coordinates of k are in the reciprocal axes of the conventional cell.", "The remaining notes are on the crystal's structure and ground state.", "r²SCAN+rVV10 can choose the wrong magnetic order, or give one to a crystal that really has none."], "caution": "The crystal's structure or ground state is in some doubt; see the notes after the results.", "values": {"band_gap_eV": 2.7, "gap_type": "indirect", "valence_top_at": "zone-boundary point k = (0, 0, 0.5)", "conduction_bottom_at": "near k = (0.08, 0.42, 0.15)", "least_direct_gap_eV": 2.77, "least_direct_gap_at": "zone-boundary point k = (0, 0.5, 0.5)", "band_gap_with_spin_orbit_eV": 2.69, "sizes_of_the_largest_moments_within_atomic_spheres_μB": {"Cu": 0.65}}, "structure": {"cell": {"a": 6.587, "b": 8.393, "c": 8.775, "alpha": 70.28, "beta": 72.81, "gamma": 88.94}, "sites": [["Cu", "1a", 0, 0, 0], ["C", "2i", 0.065, 0.3949, 0.1807], ["C", "2i", 0.1015, 0.2761, 0.0999], ["C", "2i", 0.1382, 0.6056, 0.7125], ["C", "2i", 0.2513, 0.8346, 0.7817], ["C", "2i", 0.2983, 0.7231, 0.693], ["N", "2i", 0.0539, 0.8345, 0.8825], ["H", "2i", 0.1687, 0.5148, 0.647], ["H", "2i", 0.1923, 0.4858, 0.1621], ["H", "2i", 0.3708, 0.9269, 0.7727], ["I", "2i", 0.407, 0.257, 0.9483], ["I", "2i", 0.3918, 0.2589, 0.4691], ["Cl", "2i", 0.0849, 0.811, 0.2268]], "relaxed_in": "r²SCAN+rVV10", "starting_structure": "a measured one from the Crystallography Open Database"}, "ground_state": {"method": "r²SCAN+rVV10", "program": "dft", "energy_above_hull_meV_per_atom": 318, "band_gap_eV": 1.32, "band_gap_with_spin_orbit_eV": 1.31, "magnetic_order": "ferromagnetic", "kind_of_order_is_decided_in_this_method": false}, "notes_on_the_results": {"notes": ["Both edges belong to the minority spin.", "The gap with spin–orbit coupling is HSE06's, less the 0.01 eV that the coupling takes from the gap in r²SCAN+rVV10 on this structure.", "The remaining notes are on the crystal's structure and ground state.", "The magnetic order is undecided, since the lowest states are too close to rank with confidence.", "The gap depends on the order: in r²SCAN+rVV10 and on the same k-points, another state, with opposed spins and no net moment, has a gap that is 0.08 eV wider."]}, "run_times": {"this_property": ["HSE06 single point with band energies (25 atoms, 24 k-points, bands at 7 k-points, spin-polarised): 48 s on 32 vCPUs (AMD EPYC)."]}}